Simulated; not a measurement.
{"formula": "Sr2PrSbO6", "space_group": "P2_1/c", "property": "dielectric response", "method": {"name": "r²SCAN perturbation theory, at 0 K", "program": "our DFT code", "known_error": "In our tests against measurements, in r²SCAN, electronic permittivities of main-group and closed-shell compounds were typically 4% too high (65 crystals), and static ones under 20 were 4% off (85, mostly measured at room temperature); in oxides with 4f in the core, three electronic ones were within 7% and four static ones under 30 were 1 to 22% off."}, "notes": ["The indices and the reflectance, at normal incidence, hold well below the gap and above the vibrations, and the polarisability is by Clausius and Mossotti's relation. A single permittivity is a mean over directions, and the single index and the reflectance follow from the mean electronic permittivity. The principal indices are listed lowest first, and the birefringence is their spread.", "Tensors have x along a and y in the plane of a and b, and a Born tensor is that of the atom at its site's listed position, with a row for each direction of the field. An element's sites are numbered in the structure's order.", "The listed frequencies are harmonic, at Γ and transverse, with each degenerate set given once. Stability away from Γ wasn't calculated.", "The values leave out spin–orbit coupling.", "The remaining notes are on the crystal's structure and ground state.", "Pr is calculated as trivalent, with its 4f electrons held in the core, so their moment and levels are left out. Its PAW file is pslibrary's, regenerated with an added f projector that was set by agreement with VASP.", "Pr's filled 4f level can really lie above the anions' bands, and narrow the gap greatly.", "The gap in r²SCAN is usually too narrow, unless a real 4f level lies inside it.", "The ground state's values with spin–orbit coupling are our DFT code's without it, plus the changes that VASP finds in r²SCAN, since our DFT code can't add it with our PAW files that hold 4f electrons in the core."], "caution": "The crystal's structure or ground state is in some doubt; see the notes after the results.", "structure": {"cell": {"a": 5.898, "b": 6.03, "c": 10.241, "beta": 124.74}, "sites": [["Sr", "4e", 0.2617, 0.0432, 0.7498], ["Pr", "2a", 0, 0, 0], ["Sb", "2d", 0.5, 0, 0.5], ["O", "4e", 0.1801, 0.0342, 0.2731], ["O", "4e", 0.2746, 0.6869, 0.0462], ["O", "4e", 0.3721, 0.2283, 0.0536]], "relaxed_in": "r²SCAN", "starting_structure": "a calculated one from the Open Quantum Materials Database"}, "values": {"static_permittivity": 17.5, "electronic_permittivity": 3.79, "ionic_permittivity": 13.7, "refractive_index": 1.95, "principal_refractive_indices": [1.937, 1.951, 1.952], "birefringence": 0.015, "reflectance_below_the_gap": 0.103, "electronic_polarisability_Å3_per_formula_unit": 17.2, "static_permittivity_tensor": [[16.2, 0, 0.6], [0, 16.6, 0], [0.6, 0, 19.8]], "electronic_permittivity_tensor": [[3.81, 0, 0.01], [0, 3.81, 0], [0.01, 0, 3.75]], "born_charges_e": [{"site": "Sr", "mean": 2.45, "tensor": [[2.5, -0.11, -0.01], [-0.14, 2.46, 0.02], [-0.01, 0, 2.38]]}, {"site": "Pr", "mean": 4.28, "tensor": [[4.27, -0.25, 0.38], [0.11, 4.32, 0.11], [-0.22, 0.18, 4.26]]}, {"site": "Sb", "mean": 4.96, "tensor": [[4.91, -0.25, -0.38], [0.15, 5.01, -0.04], [0.28, -0.16, 4.95]]}, {"site": "O1", "mean": -2.36, "tensor": [[-1.99, -0.06, -0.08], [-0.14, -1.8, 0.03], [-0.06, 0.01, -3.29]]}, {"site": "O2", "mean": -2.36, "tensor": [[-2.6, 0.73, 0.03], [0.73, -2.63, 0.09], [0.01, 0.02, -1.84]]}, {"site": "O3", "mean": -2.35, "tensor": [[-2.5, -0.69, 0.06], [-0.73, -2.7, 0.1], [0.03, 0.14, -1.85]]}], "infrared_active_frequencies_cm-1": [82, 86, 96, 106, 119, 123, 129, 145, 150, 169, 178, 180, 194, 201, 205, 242, 257, 267, 270, 299, 324, 329, 344, 354, 374, 381, 446, 563, 564, 569, 574, 587, 589], "permittivity_that_each_adds": [0.0, 0.39, 0.34, 1.5, 0.2, 0.0, 0.96, 0.82, 0.71, 0.75, 1.68, 1.36, 0.76, 0.0, 0.22, 0.03, 0.02, 0.1, 0.05, 0.22, 0.06, 0.84, 0.79, 0.87, 0.05, 0.01, 0.01, 0.11, 0.13, 0.14, 0.27, 0.09, 0.24], "other_optical_frequencies_cm-1": [105, 112, 112, 121, 136, 144, 157, 178, 183, 201, 250, 263, 346, 368, 394, 399, 401, 432, 539, 549, 551, 660, 704, 712], "highest_polar_longitudinal_frequency_cm-1": 689}, "measured": ["Measured on Sr2PrSbO6 (tetragonal): static permittivity 11 (at 1 MHz)."], "ground_state": {"method": "r²SCAN", "program": "our DFT code", "energy_above_hull_meV_per_atom": 0, "magnetic_order_without_4f_moments": "none"}, "notes_on_the_results": {"notes": ["Of the 13.7 that the ions add to the mean permittivity, 1.68 comes from the vibration at 178 cm⁻¹ (kinetic energy 50% Pr, 29% O and 20% Sb), 1.50 from that at 106 cm⁻¹ (43% Sr, 28% Sb and 28% O) and 1.36 from that at 180 cm⁻¹ (63% Pr and 22% O). The lowest vibration that adds 0.1 or more is at 86 cm⁻¹ (52% Pr, 29% Sr and 11% O), and adds 0.39. The polar vibrations' mean frequency, weighted by what each adds and taken over inverse squares, is 159 cm⁻¹.", "The lowest optical vibration's kinetic energy is 38% Pr, 35% Sr, 13% O and 13% Sb, and the highest one's 100% O.", "The structure's symmetry forbids piezoelectricity.", "The remaining notes are on the crystal's structure and ground state.", "Learned potentials relaxed some other structures of this formula and put them higher, and DFT didn't calculate them, so one may still be lower."]}, "run_times": {"this_property": ["Our DFT code, r²SCAN DFPT Γ-point phonons, permittivity and Born charges with their ground state (20 atoms, 36 k-points, 144-point k-mesh for the field's response in a reduced basis): 9.5 min on 16 vCPUs (AMD EPYC)."]}}